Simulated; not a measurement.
{"formula": "Nb2C", "space_group": "Pbcn", "property": "relaxed structure and formation energy", "method": {"name": "r²SCAN", "program": "dft", "known_error": "On alloys and other crystals with few anions or none in our tests, it missed measured formation enthalpies by 0.05 eV per atom and volumes by 1.5% on average. Its competing phases and elements may have used any of our builds. Put on one zero, their energies agreed within 0.13 meV per atom in nine of ten, but about one magnetic run in fifty ended in another state."}, "notes": ["A learned potential took the relaxation's first steps, and DFT finished it. No distortion of lower symmetry was looked for, except any that an order of spins or orbitals brings, so the crystal may be unstable against one.", "The hull is built from a list of measured and predicted phases of these elements, in the same method. Most of those were relaxed by a learned potential and then loosely by DFT, which in a few left the potential's cell as it was.", "In our tests the cohesive energies of 22 transition metals missed by 0.4 eV per atom on average, and a compound carries its elements' errors in proportion.", "The states at the Fermi level are averaged over about 0.1 eV.", "The formation energy is relative to bcc Nb and graphite."], "structure": {"cell": {"a": 4.961, "b": 6.255, "c": 5.429}, "sites": [["Nb", "8d", 0.2466, 0.1211, 0.0772], ["C", "4c", 0, 0.3778, 0.25]], "relaxed_in": "r²SCAN", "before_relaxation": {"source": "a calculated one from the Alexandria database", "space_group": "Pbcn", "cell": {"a": 4.984, "b": 6.289, "c": 5.452}, "sites": [["Nb", "8d", 0.2466, 0.1212, 0.0778], ["C", "4c", 0, 0.377, 0.25]]}}, "values": {"formation_energy_eV_per_atom": -0.573, "energy_above_hull_meV_per_atom": 17, "cohesive_energy_eV_per_atom": 7.4, "band_gap_eV": 0.0, "states_at_fermi_level_per_eV_per_atom": 0.38, "unenhanced_sommerfeld_coefficient_mJ_per_K2_per_mol_of_atoms": 0.9, "density_g_per_cm3": 7.8, "volume_Å3_per_atom": 14.04, "magnetic_order": "none", "dimensions_of_bonding": 3, "is_polar": false, "nearest_neighbours_Å": {"Nb–C": 2.18}, "neighbours": {"Nb": "3 C (1 at 2.18, 1 at 2.19 and 1 at 2.23 Å) and 12 Nb at 3.00 to 3.16 Å", "C": "6 Nb (2 at 2.18, 2 at 2.19 and 2 at 2.23 Å) [CNb₆ octahedron]"}, "lowest_mixture_of_other_formulas": [{"formula": "Nb3C2", "space_group": "Fddd", "share_of_atoms": 0.833, "formation_energy_eV_per_atom": -0.631, "structure_is_from": "Alexandria"}, {"formula": "Nb", "share_of_atoms": 0.167}], "energy_above_that_mixture_meV_per_atom": -47}, "measured": ["Measured on Nb2C (orthorhombic): Sommerfeld coefficient 0.28 mJ/(K²·mol of atoms) (low-temperature specific heat).", "Measured on NbC0.5 (alloy, orthorhombic): Sommerfeld coefficient 0.559 mJ/(K²·mol of atoms).", "Measured on NbC0.5 (alloy, orthorhombic): band gap 0 eV (a metal, no gap).", "Measured on Nb2C (hexagonal, P63/mmc): cohesive energy 8.1 eV per atom (atomization energy from thermochemical data at 298 K).", "Measured on Nb2C (β, hexagonal): density 7.85 g/cm³ (X-ray density).", "Measured on Nb2C (Fe2N type, P63/mmc): density 7800 kg/m³.", "Measured on Nb2C (hexagonal): density 7.8 g/cm³ (298 K).", "Measured on Nb2C (β): formation enthalpy -195 kJ/mol (298.15 K).", "Measured on Nb2C (phase not stated): formation enthalpy -0.67359 eV/atom (298 K).", "Measured on Nb2C (phase not stated): formation enthalpy -195 kJ/mol (298 K)."], "notes_on_the_results": {"notes": ["Through its 3 C, Nb shares an edge with 1 Nb, and corners with 13 Nb (Nb–C–Nb 88 to 180°).", "The crystal lies 17 meV per atom above another structure of this formula, one from the Materials Project in space group Pnma. That structure has a formation energy of −0.591 eV per atom and 14.1 Å³ per atom, and is listed with 12 atoms in its primitive cell. On its own mesh of k-points, that structure's gap is zero in r²SCAN. The Materials Project or the COD lists a sample in that space group.", "The relaxed crystal is itself among the listed phases, one built by analogy with a form of V₂C.", "No lower state came from starting with parallel spins."]}, "run_times": {"relaxation_and_ground_state": ["The learned potential PET-MAD, first guess at the structure, which DFT may not use (12 atoms): 12 s on 4 vCPUs (AMD EPYC).", "r²SCAN single point, 5 runs (12 atoms): from 9 s (200 k-points, light settings) to 19 s (500 k-points) on 4 vCPUs (AMD EPYC), summing to 75 s.", "r²SCAN relaxation (12 atoms, 240 k-points, 6 steps): 9 s on 16 vCPUs (AMD EPYC).", "r²SCAN single point with band energies (12 atoms, 280 k-points, bands at 250 k-points): 9 s on 16 vCPUs (AMD EPYC).", "Together these used 11 vCPU-minutes."]}}